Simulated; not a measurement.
{"material": "amorphous Hf₉₀La₁₀ oxide", "family": "amorphous high-κ oxides", "design": {"base": "Hf", "second": "La", "second_percent": 10, "third": null, "third_percent": 0, "fourth": null, "fourth_percent": 0, "nitrogen": 0}, "nominal_atomic_percent": {"Hf": 30.51, "La": 3.39, "O": 66.1}, "method": "The learned potential PET-MAD-S 1.6 cooled 6 melts of about 100 atoms (starting temperature 4300 to 4500 K) at 94 to 99 K/ps, with its pressure corrected to DFT's, to 45% of their starting temperature, and then to 300 K in a few ps. r²SCAN+rVV10 then relaxed each glass's atoms and volume at 0 K. Springs kept the hot anions from pairing. So fast a quench leaves more disorder than a real glass has, and the composition may really crystallise or unmix. VASP then calculated the cells in r²SCAN+rVV10 at one k-point, without spin. A learned potential proposes how the ions follow a strain or a field, and directions in which it slides are pinned. That can leave one cell's modulus a fifth too high. The moduli are Voigt's averages, an upper bound. Neighbours are counted within 1.32 times the cation's usual distance to its three nearest anions, and their means are over the cations. The mean bond length averages each kind of bond's median. The formation energy is from the elements' crystals and molecules, with no correction. The electrons' responses are plain r²SCAN's. The spectrum is of independent electrons on a finer mesh, with the empty bands raised by HSE06's shift. Tauc's line is fitted where α is 30,000 to 200,000 per cm, and no gap is given where it ends well below the cells' lowest transitions. The index is at 633 nm, from ε∞ in a finite field, with that spectrum's dispersion.", "check_against_measurements": {"summary": "Against measurements on dense films and bulk glasses of oxides and oxynitrides, this method's mean error, and its root-mean-square error in a change, were: density 1% low and 5% (45 cases); Young's modulus 18% low and 21% (29 cases); index 1% high and 3% (34 cases); dielectric constant κ 3% low and 37% (76 cases); Tauc gap 13% low and 23% (31 cases, and 1 with no value). Over amorphous materials of all sorts, they were 1% high and 2% for 50 bond lengths, and 1% high and 13% for 53 coordination numbers. No formation energy or thermal conductivity was compared.", "properties": {"density": {"bar": "met", "least_change_taken_as_resolved": "12%"}, "Young's modulus": {"bar": "missed, with an error in a change of 21% (23% among films), against a bar of 11% and 64% for predicting no change", "least_change_taken_as_resolved": "26%"}, "refractive index": {"bar": "missed, with an error in a change of 4.1% among films, against a bar of 3.5% and 19% for predicting no change", "least_change_taken_as_resolved": "7%"}, "dielectric constant κ": {"bar": "missed, with an error in a change of 37% (45% among films), against a bar of 15% and 90% for predicting no change", "least_change_taken_as_resolved": "57%"}, "Tauc gap": {"bar": "missed, with an error in a change of 23%, against a bar of 9% and 39% for predicting no change", "least_change_taken_as_resolved": "26%"}, "mean bond length": {"bar": "missed, with an error in a change of 2.7% among films, against a bar of 2% and 22% for predicting no change", "least_change_taken_as_resolved": "4%"}, "mean coordination number": {"bar": "missed, with an error in a change of 13% (15% among films), against a bar of 10% and 69% for predicting no change", "least_change_taken_as_resolved": "17%"}}}, "density_g_per_cm3": {"mean": 9.076, "standard_error": 0.067, "cells": 6}, "youngs_modulus_gpa": {"mean": 138.279, "standard_error": 4.195, "cells": 6}, "refractive_index": {"mean": 2.078, "standard_error": 0.003, "cells": 4}, "static_dielectric_constant": {"mean": 19.429, "standard_error": 0.19, "cells": 4}, "tauc_gap_ev": {"mean": 5.558, "standard_error": 0.043, "cells": 4}, "mean_coordination": {"mean": 6.448, "standard_error": 0.038, "cells": 6}, "mean_bond_length_angstrom": {"mean": 2.145, "standard_error": 0.006, "cells": 6}, "formation_energy_ev_per_atom": {"mean": -3.739, "standard_error": 0.005, "cells": 6}, "neighbours": {"Hf": {"O": {"number": 6.333, "median_distance_angstrom": 2.101}}, "La": {"O": {"number": 7.5, "median_distance_angstrom": 2.49}}, "O": {"Hf": {"number": 2.927, "median_distance_angstrom": 2.101}, "La": {"number": 0.379, "median_distance_angstrom": 2.49}}}, "spectrum": {"note": "Near and below the gap it includes the defect states that so fast a quench leaves.", "photon_energy_ev": [4.6, 5.1, 5.6, 6.1, 6.6, 7.1, 7.6, 8.1, 8.6], "epsilon_2": [0.0, 0.0, 0.027, 0.451, 1.556, 3.236, 4.587, 5.236, 5.396]}, "notes_on_the_results": {"remarks": ["HSE06's highest filled and lowest empty levels at Γ, which may be a defect's, lie 5.48, 5.64, 5.58, 5.47 eV apart in the cells. It puts the six levels on each side of the gap 1.13 eV further apart, on average, than r²SCAN does.", "Tauc's line is fitted to the cells' mean r²SCAN spectrum of independent electrons, raised by that much, where α is 30,000 to 200,000 cm⁻¹. α first reaches 10,000 cm⁻¹ at 5.80 eV and 100,000 cm⁻¹ at 6.35 eV.", "The cells' own indices are 2.081, 2.083, 2.069, 2.080, and those cells' mean density is 9.019 g/cm³."]}, "run_times": ["melt and quench on the learned potential PET-MAD-S 1.6, 3 runs (100 atoms): 3,372 to 4,160 s each on 4 vCPUs (Intel Xeon).", "r²SCAN+rVV10 relaxation in VASP, 6 runs (98 to 103 atoms): 392 to 851 s each on 16 vCPUs (AMD EPYC, Intel Xeon).", "r²SCAN response to a field in VASP, 4 runs (98 to 100 atoms): 1,758 to 3,308 s each on 16 vCPUs (AMD EPYC).", "r²SCAN+rVV10 force constants in VASP, 4 runs (98 to 100 atoms): 791 to 1,773 s each on 16 vCPUs (AMD EPYC, Intel Xeon).", "r²SCAN+rVV10 elastic constants in VASP, 6 runs (98 to 103 atoms): 1,070 to 2,668 s each on 16 vCPUs (AMD EPYC, Intel Xeon).", "HSE06 levels in VASP, 4 runs (98 to 100 atoms): 234 to 376 s each on 16 vCPUs (AMD EPYC, Intel Xeon).", "r²SCAN optical spectrum in VASP, 4 runs (98 to 100 atoms): 678 to 1,251 s each on 16 vCPUs (AMD EPYC, Intel Xeon).", "melt and quench on the learned potential PET-MAD-S 1.6 (with VASP's single points, to correct its pressure), 3 runs (98 to 103 atoms): 6,400 to 6,987 s each on 4 vCPUs (AMD EPYC)."]}